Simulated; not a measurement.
{"material": "amorphous Mg₀.₉B₀.₁O₀.₇₆N₀.₁₉ on Ge", "family": "amorphous insulators on silicon, germanium and other cubic channels", "design": {"channel": "Ge", "host": "Mg", "guest": "B", "share": 0.1, "nitrogen": 0.2}, "what": "one cell of amorphous Mg₀.₉B₀.₁O₀.₇₆N₀.₁₉", "formula": "Mg62B7N13O53", "method": "Quenched from the melt with the learned potential PET-MAD, which also gave the vibrations, and relaxed with its cell in r²SCAN (our DFT code). The gap with vibrations is from one snapshot, so its difference from the gap at rest is noisy. A gap is at Γ. It passes over one filled level for every 20 anions, and up to as many empty ones that are spread over fewer than ten atoms. The optical permittivity is from r²SCAN in VASP.", "check_against_measurements": {"summary": "This method failed its check, against internal photoemission from one group on 12 channels and photoemission from seven groups on silicon. Between channels, a change in the insulator's conduction edge over the channel's valence edge was 0.68 eV off (root mean square), where 0.5 was allowed and predicting no change gives 0.70. A change of insulator was 0.69 eV off for electrons, against 0.64, and 0.87 for holes, against 0.92. Without silica, both were about twice as far off as predicting no change. Against internal photoemission, the conduction edges of insulators other than silica lay 0.5 eV too low on silicon, on average, and 0.5 eV too high on germanium. Barriers for holes were 0.7 eV too high on average, and Al₂O₃'s and HfO₂'s on silicon 0.9 to 2.3 eV too high. Nine of the alloy channels weren't compared, SiGe among them. The channel's gap, which the barrier for electrons subtracts, is unchecked, as are the density, the permittivity and the bonds.", "properties": {}}, "caveats": ["By our own rule, a cell is partly crystallised if its cations' strongest Bragg peak is over half a perfect crystal's. Glassy ones have 0.15 to 0.4 of it, and some lie between.", "The hybrid's gaps of these glasses can miss those of real films by about 2 eV either way. Silica's is 9.9 eV against a measured 8.9 (Afanas'ev and Stesmans, 2000)."], "quench_ps": 13.8, "partly_crystallised": false, "density_g_cm3": 2.715, "optical_permittivity_zz": 3.08, "gap_ev": {"r2scan": 2.817, "hse06": 3.613, "dielectric_dependent_pbe0": 4.978, "dielectric_dependent_pbe0_with_vibrations": 4.726}, "cations": {"B": {"anions_around": 2.429, "median_bond_angstrom": 1.371}, "Mg": {"anions_around": 4.258, "median_bond_angstrom": 2.024}}, "largest_force_left_ev_angstrom": 0.012, "structure_from_learned_potential": {"lattice_angstrom": [[11.704, 0.0, 0.0], [0.0, 11.704, 0.0], [0.0, 0.0, 11.704]], "sites_fractional": [["O", 0.6312, 0.9084, 0.9698], ["Mg", 0.2935, 0.5151, 0.7553], ["O", 0.2364, 0.4222, 0.3604], ["O", 0.6694, 0.2615, 0.6143], ["Mg", 0.0322, 0.5821, 0.8305], ["O", 0.1816, 0.366, 0.0784], ["Mg", 0.1111, 0.2479, 0.9737], ["Mg", 0.6222, 0.5905, 0.8866], ["Mg", 0.1373, 0.0448, 0.2842], ["O", 0.3246, 0.8466, 0.022], ["Mg", 0.8002, 0.2004, 0.089], ["N", 0.6126, 0.1269, 0.8347], ["O", 0.1856, 0.3581, 0.637], ["N", 0.1412, 0.8198, 0.2119], ["Mg", 0.6174, 0.4284, 0.4757], ["O", 0.7609, 0.0607, 0.4949], ["Mg", 0.0092, 0.4154, 0.1216], ["Mg", 0.1143, 0.5977, 0.5767], ["Mg", 0.6199, 0.5933, 0.6604], ["O", 0.0164, 0.5025, 0.4819], ["B", 0.5679, 0.5353, 0.2497], ["O", 0.0904, 0.9095, 0.754], ["B", 0.6767, 0.2151, 0.8679], ["Mg", 0.8373, 0.7398, 0.7448], ["Mg", 0.9672, 0.6493, 0.074], ["O", 0.2745, 0.967, 0.3646], ["Mg", 0.2836, 0.2133, 0.6544], ["O", 0.3789, 0.2617, 0.2407], ["Mg", 0.505, 0.2775, 0.6166], ["O", 0.1065, 0.7704, 0.4963], ["O", 0.3351, 0.6701, 0.3721], ["O", 0.3164, 0.5758, 0.91], ["Mg", 0.9786, 0.0737, 0.0238], ["Mg", 0.6946, 0.1004, 0.6619], ["O", 0.7314, 0.5167, 0.9821], ["Mg", 0.0379, 0.1197, 0.4829], ["Mg", 0.2215, 0.5684, 0.2737], ["Mg", 0.9576, 0.2369, 0.2526], ["Mg", 0.8978, 0.4952, 0.611], ["Mg", 0.5895, 0.9226, 0.307], ["Mg", 0.9321, 0.9472, 0.7041], ["Mg", 0.1723, 0.8027, 0.6552], ["O", 0.5628, 0.4682, 0.7789], ["Mg", 0.7646, 0.7576, 0.2835], ["Mg", 0.3782, 0.7299, 0.904], ["Mg", 0.4415, 0.1819, 0.864], ["O", 0.0004, 0.9927, 0.3713], ["Mg", 0.8016, 0.8901, 0.0754], ["O", 0.3307, 0.0904, 0.775], ["O", 0.0964, 0.2541, 0.7902], ["N", 0.4249, 0.131, 0.5515], ["Mg", 0.4564, 0.2599, 0.0924], ["O", 0.1629, 0.1047, 0.595], ["O", 0.0916, 0.6973, 0.9548], ["O", 0.8565, 0.0933, 0.7355], ["Mg", 0.6403, 0.3806, 0.0281], ["O", 0.3206, 0.8789, 0.5891], ["Mg", 0.7193, 0.3789, 0.7232], ["Mg", 0.0286, 0.8485, 0.9028], ["Mg", 0.9394, 0.2394, 0.7077], ["Mg", 0.6532, 0.1962, 0.2795], ["Mg", 0.7733, 0.0105, 0.8627], ["O", 0.6135, 0.9496, 0.6792], ["Mg", 0.1611, 0.0614, 0.7746], ["O", 0.8212, 0.7205, 0.1182], ["O", 0.816, 0.1562, 0.2608], ["O", 0.0674, 0.5713, 0.1962], ["O", 0.1335, 0.0811, 0.9407], ["Mg", 0.373, 0.5576, 0.5052], ["O", 0.4615, 0.8593, 0.2148], ["Mg", 0.4387, 0.9748, 0.6998], ["O", 0.4348, 0.1088, 0.0163], ["Mg", 0.2841, 0.023, 0.5185], ["Mg", 0.859, 0.42, 0.9163], ["N", 0.5314, 0.0857, 0.3543], ["N", 0.2702, 0.6346, 0.6368], ["Mg", 0.606, 0.8413, 0.8123], ["O", 0.9051, 0.7148, 0.3696], ["B", 0.7991, 0.3772, 0.3147], ["O", 0.8471, 0.8434, 0.6092], ["Mg", 0.2112, 0.7241, 0.0718], ["N", 0.741, 0.2984, 0.9044], ["O", 0.886, 0.3959, 0.7469], ["N", 0.7094, 0.3347, 0.3709], ["O", 0.516, 0.4974, 0.3492], ["O", 0.6533, 0.8204, 0.4214], ["O", 0.1484, 0.45, 0.8142], ["Mg", 0.9382, 0.7335, 0.5342], ["O", 0.6271, 0.2225, 0.1139], ["Mg", 0.2152, 0.3022, 0.2319], ["O", 0.9882, 0.503, 0.9778], ["Mg", 0.6862, 0.6272, 0.0973], ["N", 0.6123, 0.6493, 0.2522], ["Mg", 0.575, 0.6812, 0.4182], ["Mg", 0.8314, 0.0146, 0.3415], ["Mg", 0.4039, 0.7439, 0.6453], ["O", 0.4512, 0.3976, 0.5218], ["O", 0.5564, 0.4728, 0.1499], ["O", 0.8035, 0.0545, 0.0154], ["B", 0.0649, 0.8676, 0.1406], ["O", 0.5078, 0.6476, 0.5605], ["O", 0.4175, 0.3227, 0.7559], ["O", 0.5245, 0.6747, 0.9953], ["O", 0.8679, 0.8697, 0.8476], ["O", 0.3173, 0.6101, 0.1407], ["Mg", 0.6049, 0.0727, 0.012], ["Mg", 0.4267, 0.5276, 0.0354], ["B", 0.1384, 0.3544, 0.7451], ["O", 0.9525, 0.253, 0.5352], ["Mg", 0.7889, 0.2277, 0.489], ["O", 0.7266, 0.4961, 0.5876], ["B", 0.4863, 0.3886, 0.8343], ["Mg", 0.9621, 0.5576, 0.3312], ["Mg", 0.4315, 0.6928, 0.2349], ["N", 0.9723, 0.6418, 0.6828], ["N", 0.4786, 0.3689, 0.952], ["N", 0.971, 0.2425, 0.077], ["Mg", 0.3769, 0.0977, 0.2667], ["Mg", 0.7092, 0.9054, 0.5469], ["Mg", 0.2987, 0.8986, 0.1993], ["N", 0.8945, 0.4095, 0.2627], ["Mg", 0.2658, 0.8044, 0.4396], ["N", 0.9891, 0.9078, 0.069], ["Mg", 0.0989, 0.3557, 0.4661], ["Mg", 0.3999, 0.3713, 0.3639], ["Mg", 0.5055, 0.8387, 0.0534], ["O", 0.6791, 0.6944, 0.774], ["B", 0.4852, 0.1083, 0.4558], ["Mg", 0.0316, 0.8262, 0.3529], ["O", 0.4424, 0.8217, 0.786], ["Mg", 0.2846, 0.0284, 0.0011], ["Mg", 0.18, 0.5014, 0.9828], ["O", 0.1055, 0.2112, 0.3379], ["O", 0.2514, 0.0562, 0.1634], ["O", 0.7413, 0.9192, 0.2337]]}, "structure_after_r2scan": {"lattice_angstrom": [[11.157, 0.19, 0.05], [0.19, 12.019, -0.292], [0.05, -0.292, 11.925]], "sites_fractional": [["O", 0.6298, 0.9171, 0.9744], ["Mg", 0.3242, 0.5389, 0.7646], ["O", 0.2556, 0.4657, 0.3635], ["O", 0.662, 0.2408, 0.617], ["Mg", 0.0388, 0.58, 0.8378], ["O", 0.2134, 0.3541, 0.0657], ["Mg", 0.1207, 0.2443, 0.9703], ["Mg", 0.6299, 0.5883, 0.8894], ["Mg", 0.1428, 0.0737, 0.3158], ["O", 0.328, 0.8527, 0.009], ["Mg", 0.8023, 0.1984, 0.0941], ["N", 0.6168, 0.1212, 0.844], ["O", 0.1618, 0.3594, 0.6284], ["N", 0.1385, 0.7994, 0.2059], ["Mg", 0.6136, 0.4565, 0.4768], ["O", 0.7847, 0.0515, 0.4982], ["Mg", 0.9899, 0.4143, 0.1179], ["Mg", 0.135, 0.5332, 0.5884], ["Mg", 0.6123, 0.5826, 0.6714], ["O", 0.0043, 0.4885, 0.4835], ["B", 0.5706, 0.5436, 0.2505], ["O", 0.0984, 0.8801, 0.768], ["B", 0.6719, 0.2171, 0.8612], ["Mg", 0.847, 0.7305, 0.7358], ["Mg", 0.975, 0.6443, 0.0837], ["O", 0.2422, 0.953, 0.3866], ["Mg", 0.2609, 0.2014, 0.6635], ["O", 0.3751, 0.2839, 0.231], ["Mg", 0.4923, 0.28, 0.602], ["O", 0.1067, 0.7767, 0.4994], ["O", 0.3616, 0.6949, 0.3747], ["O", 0.308, 0.6043, 0.9214], ["Mg", 0.99, 0.0731, 0.0299], ["Mg", 0.7058, 0.0936, 0.6651], ["O", 0.7366, 0.5104, 0.9838], ["Mg", 0.9714, 0.0736, 0.5198], ["Mg", 0.2224, 0.5974, 0.2728], ["Mg", 0.9563, 0.2445, 0.2511], ["Mg", 0.8996, 0.49, 0.6224], ["Mg", 0.5796, 0.9367, 0.3098], ["Mg", 0.9409, 0.9292, 0.7114], ["Mg", 0.1408, 0.7504, 0.6634], ["O", 0.5135, 0.4943, 0.7845], ["Mg", 0.7627, 0.7617, 0.2818], ["Mg", 0.3928, 0.7402, 0.898], ["Mg", 0.4378, 0.173, 0.8566], ["O", 0.997, 0.9988, 0.3687], ["Mg", 0.7995, 0.8935, 0.0756], ["O", 0.3402, 0.0782, 0.7577], ["O", 0.1313, 0.2656, 0.7957], ["N", 0.3868, 0.1535, 0.5262], ["Mg", 0.3874, 0.2979, 0.0692], ["O", 0.129, 0.0859, 0.6202], ["O", 0.0778, 0.6946, 0.9591], ["O", 0.8763, 0.083, 0.7323], ["Mg", 0.6306, 0.3792, 0.0259], ["O", 0.3517, 0.8813, 0.586], ["Mg", 0.7354, 0.3545, 0.711], ["Mg", 0.0194, 0.839, 0.9119], ["Mg", 0.9724, 0.2241, 0.7042], ["Mg", 0.6397, 0.2133, 0.2695], ["Mg", 0.7763, 0.0156, 0.8629], ["O", 0.6356, 0.9458, 0.686], ["Mg", 0.1746, 0.0249, 0.7784], ["O", 0.8224, 0.7239, 0.1147], ["O", 0.8122, 0.1603, 0.2604], ["O", 0.0675, 0.5478, 0.1977], ["O", 0.1398, 0.0794, 0.9356], ["Mg", 0.3735, 0.5585, 0.4865], ["O", 0.4577, 0.8674, 0.2122], ["Mg", 0.4548, 0.9548, 0.7012], ["O", 0.4157, 0.1264, 0.024], ["Mg", 0.2737, 0.0165, 0.534], ["Mg", 0.8635, 0.4124, 0.9076], ["N", 0.5158, 0.1027, 0.3372], ["N", 0.2766, 0.6275, 0.6325], ["Mg", 0.6329, 0.8363, 0.8178], ["O", 0.9104, 0.7095, 0.3644], ["B", 0.7849, 0.378, 0.3199], ["O", 0.8623, 0.8283, 0.6059], ["Mg", 0.2245, 0.723, 0.0515], ["N", 0.7266, 0.3107, 0.8782], ["O", 0.9087, 0.3825, 0.7441], ["N", 0.698, 0.3357, 0.3809], ["O", 0.5181, 0.5024, 0.3437], ["O", 0.6405, 0.8371, 0.4203], ["O", 0.1732, 0.4608, 0.8061], ["Mg", 0.9518, 0.71, 0.5241], ["O", 0.6295, 0.2305, 0.1059], ["Mg", 0.2094, 0.3451, 0.2436], ["O", 0.0007, 0.4907, 0.975], ["Mg", 0.6889, 0.6236, 0.1012], ["N", 0.6164, 0.6539, 0.2582], ["Mg", 0.5519, 0.7055, 0.4153], ["Mg", 0.8285, 0.0198, 0.3278], ["Mg", 0.4101, 0.7383, 0.6385], ["O", 0.4542, 0.4056, 0.5185], ["O", 0.562, 0.4877, 0.1459], ["O", 0.8093, 0.0571, 0.0146], ["B", 0.0659, 0.8603, 0.1415], ["O", 0.5251, 0.6372, 0.5521], ["O", 0.425, 0.3108, 0.7577], ["O", 0.5348, 0.6831, 0.9996], ["O", 0.8557, 0.8642, 0.8427], ["O", 0.3224, 0.621, 0.1436], ["Mg", 0.6025, 0.0834, 0.0138], ["Mg", 0.4336, 0.5469, 0.0352], ["B", 0.1486, 0.3648, 0.7451], ["O", 0.9395, 0.2363, 0.538], ["Mg", 0.772, 0.2218, 0.4857], ["O", 0.7259, 0.4775, 0.6058], ["B", 0.4696, 0.394, 0.8343], ["Mg", 0.9593, 0.5472, 0.3329], ["Mg", 0.4397, 0.7068, 0.2268], ["N", 0.9916, 0.6306, 0.6834], ["N", 0.4609, 0.3877, 0.9507], ["N", 0.9752, 0.2454, 0.0766], ["Mg", 0.3938, 0.1255, 0.2061], ["Mg", 0.7227, 0.9001, 0.5439], ["Mg", 0.2862, 0.9026, 0.2332], ["N", 0.8769, 0.4108, 0.2598], ["Mg", 0.2696, 0.8085, 0.4587], ["N", 0.9962, 0.9131, 0.0711], ["Mg", 0.0636, 0.3283, 0.4752], ["Mg", 0.4106, 0.3779, 0.3606], ["Mg", 0.5074, 0.846, 0.0561], ["O", 0.6915, 0.6802, 0.7775], ["B", 0.4512, 0.127, 0.4324], ["Mg", 0.0392, 0.8346, 0.3588], ["O", 0.4647, 0.8085, 0.7781], ["Mg", 0.2759, 0.0168, 0.0186], ["Mg", 0.1903, 0.4884, 0.9802], ["O", 0.108, 0.242, 0.3322], ["O", 0.2455, 0.0494, 0.1805], ["O", 0.7367, 0.9207, 0.2322]]}, "run_times": ["r²SCAN and HSE06 on the channel's crystal in our DFT code (8 atoms): 44 s on 16 vCPUs (Intel Xeon).", "melt, quench and vibrations of the glass with PET-MAD, 6 runs (135 atoms): 2,347 to 3,292 s each on 4 vCPUs (AMD EPYC, Intel Xeon).", "r²SCAN relaxation of the glass in our DFT code, 6 runs (135 atoms): 125 to 458 s each on 16 vCPUs (AMD EPYC, Intel Xeon).", "levels of the glass in our DFT code, once with HSE06 and twice with dielectric-dependent PBE0, 6 runs (135 atoms): 341 to 858 s each on 16 vCPUs (AMD EPYC, Intel Xeon).", "melt and quench of the insulator on the channel with PET-MAD, 10 runs (271 atoms): 1,318 to 2,472 s each on 16 vCPUs (AMD EPYC).", "r²SCAN relaxation of the stack in our DFT code, 10 runs (271 atoms): 247 to 940 s each on 16 vCPUs (AMD EPYC, Intel Xeon)."]}